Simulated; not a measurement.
{"formula": "MgRh2In2", "space_group": "Imma", "property": "relaxed structure and formation energy", "method": {"name": "r²SCAN", "program": "dft", "known_error": "On alloys and other crystals with few anions or none in our tests, it missed measured formation enthalpies by 0.05 eV per atom and volumes by 1.5% on average. Its competing phases and elements may have used any of our builds. Put on one zero, their energies agreed within 0.13 meV per atom in nine of ten, but about one magnetic run in fifty ended in another state."}, "notes": ["A learned potential took the relaxation's first steps, and DFT finished it. No distortion of lower symmetry was looked for, except any that an order of spins or orbitals brings, so the crystal may be unstable against one.", "The hull is built from a list of measured and predicted phases of these elements, in the same method. Most of those were relaxed by a learned potential and then loosely by DFT, which in a few left the potential's cell as it was.", "In our tests the cohesive energies of 22 transition metals missed by 0.4 eV per atom on average, and a compound carries its elements' errors in proportion.", "The states at the Fermi level are averaged over about 0.1 eV.", "A label such as In1 counts that element's sites, in the structure's order.", "The formation energy is relative to hcp Mg, fcc Rh and tetragonal In.", "Our list of phases has no other structure of this formula, so none was compared."], "structure": {"cell": {"a": 4.529, "b": 6.072, "c": 13.656}, "sites": [["Mg", "4e", 0, 0.25, 0.1728], ["Rh", "8h", 0, 0.0022, 0.663], ["In", "4e", 0, 0.25, 0.4974], ["In", "4e", 0, 0.25, 0.835]], "relaxed_in": "r²SCAN", "before_relaxation": {"source": "a calculated one from the Alexandria database", "space_group": "Imma", "cell": {"a": 4.57, "b": 6.12, "c": 13.777}, "sites": [["Mg", "4e", 0, 0.25, 0.1716], ["Rh", "8h", 0, 0.0005, 0.6634], ["In", "4e", 0, 0.25, 0.4978], ["In", "4e", 0, 0.25, 0.8355]]}}, "values": {"formation_energy_eV_per_atom": -0.526, "energy_above_hull_meV_per_atom": 11, "cohesive_energy_eV_per_atom": 4.0, "band_gap_eV": 0.0, "states_at_fermi_level_per_eV_per_atom": 0.28, "unenhanced_sommerfeld_coefficient_mJ_per_K2_per_mol_of_atoms": 0.67, "density_g_per_cm3": 8.13, "volume_Å3_per_atom": 18.77, "magnetic_order": "none", "dimensions_of_bonding": 3, "is_polar": false, "nearest_neighbours_Å": {"Rh–In": 2.67, "Mg–Rh": 2.72}, "neighbours": {"Mg": "6 Rh (2 at 2.72 and 4 at 2.74 Å), 4 In (2 at 3.04 and 2 at 3.24 Å) and 2 Mg at 3.09 Å", "Rh": "5 In (1 at 2.67, 3 at 2.72 and 1 at 2.79 Å), 3 Mg (1 at 2.72 and 2 at 2.74 Å) and 2 Rh at 3.01 and 3.06 Å", "In1": "4 Rh (2 at 2.67 and 2 at 2.72 Å), 4 In (2 at 3.04 and 2 at 3.22 Å) and 2 Mg at 3.24 Å", "In2": "6 Rh (4 at 2.72 and 2 at 2.79 Å), 2 Mg at 3.04 Å and 4 In (2 at 3.22 and 2 at 3.24 Å)"}, "lowest_mixture_of_other_formulas": [{"formula": "MgRh3In2", "space_group": "P-3m1", "share_of_atoms": 0.48, "formation_energy_eV_per_atom": -0.603, "structure_is_by_analogy": true}, {"formula": "MgRhIn", "space_group": "P4_2/mmc", "share_of_atoms": 0.36, "formation_energy_eV_per_atom": -0.513, "structure_is_from": "Alexandria"}, {"formula": "RhIn3", "space_group": "P4_2/mnm", "share_of_atoms": 0.16, "formation_energy_eV_per_atom": -0.392, "structure_is_from": "the Materials Project"}], "energy_above_that_mixture_meV_per_atom": 11}, "notes_on_the_results": {"notes": ["The relaxed crystal is itself among the listed phases, one from Alexandria.", "No lower state came from starting with parallel spins."]}, "run_times": {"relaxation_and_ground_state": ["The learned potential PET-MAD, first guess at the structure, which DFT may not use (10 atoms): 16 s on 4 vCPUs (AMD EPYC).", "r²SCAN single point, 5 runs (10 atoms): from 9 s (200 k-points, light settings) to 23 s (480 k-points) on 4 vCPUs (AMD EPYC), summing to 72 s.", "r²SCAN relaxation, 2 runs (10 atoms): 9 s (192 k-points, 5 steps) and 9 s (480 k-points, 4 steps) on 16 vCPUs (AMD EPYC).", "r²SCAN single point with band energies (10 atoms, 240 k-points, bands at 220 k-points): 11 s on 16 vCPUs (AMD EPYC).", "Together these used 14 vCPU-minutes."]}}